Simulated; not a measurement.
{"formula": "Y12Pd5In", "space_group": "Immm", "property": "optical response and colour of a metal", "method": {"name": "r²SCAN", "program": "dft", "known_error": "In our tests on 21 metals, its reflectance near 633 nm missed the measured one by 4 percentage points in the median, but by 19 to 28 in copper, TiN and AuAl₂, and in an earlier test by 38 in VN."}, "notes": ["The spectrum is that of independent particles, without local fields or spin–orbit coupling. The free electrons' damping isn't calculated, but taken as 0.1 eV. The transitions between bands are smeared by 0.1 eV, and their lifetimes, which would smooth peaks and dips, are left out.", "A reflectance is a flat surface's at normal incidence, and the colour is that of its mirror reflection in daylight. They and ε are means over polarisations. The film is free-standing and has that mean ε, and the sunlight is AM1.5G. The sphere is far smaller than the wavelength, and a value for a range is a mean over photon energy.", "The lowest plasmon is taken as the first energy at which ε₁ rises through zero with an ε₂ under 2, or under 5 if that zero is sharp. The strongest peak of energy loss can lie far higher. Over 8 eV ε₁ often grazes zero, so the plasmon can be many eV wide, and another zero could have counted. Its energy hasn't been tested against measurement."], "structure": {"cell": {"a": 9.509, "b": 9.79, "c": 10.245}, "sites": [["Y", "8l", 0, 0.1899, 0.2218], ["Y", "8m", 0.3005, 0, 0.3271], ["Y", "8n", 0.292, 0.1816, 0], ["Pd", "2a", 0, 0, 0], ["Pd", "4g", 0, 0.3512, 0], ["Pd", "4j", 0.5, 0, 0.1341], ["In", "2c", 0.5, 0.5, 0]], "relaxed_in": "r²SCAN", "starting_structure": "a calculated one from the Alexandria database"}, "values": {"unscreened_plasma_energy_of_free_electrons_eV": 1.64, "least_unscreened_plasma_energy_over_polarisations_eV": 1.5, "polarisation_of_plasmon_and_onset": "along b", "lowest_plasmon_eV": 11.86, "interband_onset_eV": null, "reflectance_percent": {"450 nm": 51, "550 nm": 56, "633 nm": 56, "650 nm": 57}, "permittivity_at_633_nm": {"ε1": -4.0, "ε2": 18}, "interband_ε2": {"0.5 eV": 55, "0.75 eV": 46, "1 eV": 43, "1.25 eV": 32, "1.5 eV": 25, "2 eV": 17, "3 eV": 7.8, "5 eV": 7.3}, "plasmonic_quality_−ε1/ε2_at_633_nm": 0.22, "colour_CIELAB": {"L*": 79, "a*": -1, "b*": 5, "C*": 5}, "sunlight_absorbed_by_an_opaque_piece_percent": 42, "daylight_through_a_10_nm_film_percent": 29, "width_of_hyperbolic_range_eV": 0.0, "absorption_of_a_small_sphere_in_water_um2_per_um3": {"400 to 700 nm": 23, "700 to 1350 nm": 5.2}, "mean_interband_ε2_from_800_to_2500_nm": 39}, "ground_state": {"method": "r²SCAN", "program": "dft", "energy_above_hull_meV_per_atom": 4, "magnetic_order": "none"}, "notes_on_the_results": {"notes": ["The free electrons' plasma energy is 1.64 eV (1.5 along a, 1.8 along b and 1.6 along c). The plasmon is given for light polarised along b, where the crystal conducts best. That polarisation's ε₁ first rises through zero at 0.29 eV, but with an ε₂ of 83 that is too damped to count as a plasmon. The lowest zero that is sharp, or has little loss, is the plasmon at 11.86 eV.", "For light polarised along b, the ε₂ of the transitions between bands is already over 1 at 0.3 eV, the lowest energy that is looked at, so no onset is given. A clear window, in which it stays under 1 just above the plasmon, is looked for only where the plasmon lies under 5 eV.", "At 633 nm, depending on the polarisation, it reflects 57% along a, 51% along b and 60% along c, a contrast of 8 points by the unrounded values.", "The absorption of a small sphere of it in water has no strong, clear peak between 0.5 and 5 eV, but rises to 70 μm² per μm³ by 5 eV. The sphere's plasmon needs ε₁ near −3.5 and a small ε₂.", "From 3.23 eV to 4.04 eV, ε₁ is negative for one polarisation and positive for another, and that is the widest of several such stretches. But to count as hyperbolic it has to be larger in size than ε₂ in both, and no such range is 0.05 eV wide. Within that stretch it comes nearest at 3.94 eV, where ε is 0.57 + 7.0i along a, −0.85 + 6.4i along b and 0.93 + 6.9i along c."]}, "run_times": {"this_property": ["r²SCAN single point with independent-particle optics (18 atoms, 5×5×5 k-mesh, 335 bands, k·p interpolation between the k-points): 52 s on 16 vCPUs (AMD EPYC)."]}}